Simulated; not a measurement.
{"material": "amorphous Zr₀.₉Sc₀.₁O₁.₉₅ on InAs", "family": "amorphous insulators on silicon, germanium and other cubic channels", "design": {"channel": "InAs", "host": "Zr", "guest": "Sc", "share": 0.1, "nitrogen": 0}, "what": "one cell of amorphous Zr₀.₉Sc₀.₁O₁.₉₅", "formula": "Sc4Zr31O68", "method": "Quenched from the melt with the learned potential PET-MAD, which also gave the vibrations, and relaxed with its cell in r²SCAN (our DFT code). The gap with vibrations is from one snapshot, so its difference from the gap at rest is noisy. A gap is at Γ. It passes over one filled level for every 20 anions, and up to as many empty ones that are spread over fewer than ten atoms. The optical permittivity is from r²SCAN in VASP.", "check_against_measurements": {"summary": "This method failed its check, against internal photoemission from one group on 12 channels and photoemission from seven groups on silicon. Between channels, a change in the insulator's conduction edge over the channel's valence edge was 0.68 eV off (root mean square), where 0.5 was allowed and predicting no change gives 0.70. A change of insulator was 0.69 eV off for electrons, against 0.64, and 0.87 for holes, against 0.92. Without silica, both were about twice as far off as predicting no change. Against internal photoemission, the conduction edges of insulators other than silica lay 0.5 eV too low on silicon, on average, and 0.5 eV too high on germanium. Barriers for holes were 0.7 eV too high on average, and Al₂O₃'s and HfO₂'s on silicon 0.9 to 2.3 eV too high. Nine of the alloy channels weren't compared, SiGe among them. The channel's gap, which the barrier for electrons subtracts, is unchecked, as are the density, the permittivity and the bonds.", "properties": {}}, "caveats": ["By our own rule, a cell is partly crystallised if its cations' strongest Bragg peak is over half a perfect crystal's. Glassy ones have 0.15 to 0.4 of it, and some lie between.", "The hybrid's gaps of these glasses can miss those of real films by about 2 eV either way. Silica's is 9.9 eV against a measured 8.9 (Afanas'ev and Stesmans, 2000)."], "quench_ps": 13.8, "partly_crystallised": false, "density_g_cm3": 5.26, "optical_permittivity_zz": 4.643, "gap_ev": {"r2scan": 4.005, "hse06": 5.102, "dielectric_dependent_pbe0": 5.539, "dielectric_dependent_pbe0_with_vibrations": 5.384}, "cations": {"Sc": {"anions_around": 7.0, "median_bond_angstrom": 2.141}, "Zr": {"anions_around": 6.71, "median_bond_angstrom": 2.144}}, "largest_force_left_ev_angstrom": 0.046, "structure_from_learned_potential": {"lattice_angstrom": [[10.949, 0.0, 0.0], [0.0, 10.949, 0.0], [0.0, 0.0, 10.949]], "sites_fractional": [["O", 0.6062, 0.9043, 0.1904], ["Zr", 0.3119, 0.2528, 0.6481], ["Zr", 0.6899, 0.0719, 0.2473], ["Zr", 0.0038, 0.2874, 0.1367], ["O", 0.97, 0.6338, 0.1343], ["O", 0.4813, 0.6923, 0.2593], ["O", 0.1057, 0.7939, 0.6165], ["Zr", 0.1872, 0.944, 0.5316], ["Zr", 0.8688, 0.7737, 0.2254], ["Zr", 0.3695, 0.6588, 0.1022], ["O", 0.2812, 0.657, 0.7157], ["O", 0.3986, 0.4107, 0.712], ["Zr", 0.3452, 0.0372, 0.8573], ["Zr", 0.341, 0.4693, 0.3406], ["O", 0.0215, 0.1626, 0.9793], ["O", 0.0104, 0.1884, 0.6475], ["O", 0.0173, 0.7446, 0.3389], ["O", 0.455, 0.2633, 0.5184], ["Zr", 0.2849, 0.3003, 0.0879], ["O", 0.5361, 0.7178, 0.6962], ["Zr", 0.4541, 0.8833, 0.3108], ["Sc", 0.26, 0.1733, 0.3566], ["O", 0.3651, 0.0405, 0.2642], ["O", 0.7397, 0.6416, 0.206], ["O", 0.0233, 0.233, 0.3931], ["O", 0.3246, 0.8327, 0.1683], ["O", 0.1455, 0.4079, 0.1878], ["Zr", 0.2662, 0.514, 0.829], ["O", 0.6706, 0.3203, 0.5954], ["Zr", 0.9684, 0.7179, 0.5184], ["O", 0.5295, 0.987, 0.9051], ["O", 0.8465, 0.6327, 0.6586], ["Zr", 0.3924, 0.7275, 0.583], ["O", 0.3902, 0.4796, 0.1499], ["O", 0.8749, 0.3993, 0.5079], ["O", 0.3091, 0.1195, 0.0217], ["O", 0.5934, 0.1634, 0.1325], ["Zr", 0.2286, 0.9897, 0.1361], ["O", 0.8601, 0.0743, 0.8085], ["O", 0.4588, 0.183, 0.77], ["O", 0.3722, 0.2903, 0.2623], ["O", 0.1954, 0.3681, 0.9338], ["Zr", 0.9855, 0.0504, 0.326], ["O", 0.6612, 0.5646, 0.5306], ["O", 0.5365, 0.4588, 0.3488], ["O", 0.8335, 0.826, 0.0415], ["Sc", 0.8375, 0.2952, 0.3667], ["O", 0.9988, 0.9701, 0.4987], ["O", 0.9078, 0.4218, 0.2404], ["Sc", 0.5277, 0.4402, 0.5642], ["O", 0.2301, 0.352, 0.4563], ["O", 0.0461, 0.649, 0.8217], ["Zr", 0.5533, 0.3312, 0.1861], ["O", 0.1615, 0.0004, 0.3446], ["O", 0.6989, 0.8025, 0.841], ["O", 0.1697, 0.3773, 0.6956], ["O", 0.6838, 0.2724, 0.8604], ["O", 0.7788, 0.5952, 0.9087], ["O", 0.4547, 0.3061, 0.0139], ["Zr", 0.0521, 0.3547, 0.542], ["O", 0.5734, 0.0258, 0.3914], ["O", 0.5245, 0.7272, 0.0083], ["O", 0.6222, 0.4851, 0.7556], ["O", 0.6785, 0.0576, 0.6532], ["O", 0.392, 0.5662, 0.5001], ["Zr", 0.6433, 0.8755, 0.012], ["Zr", 0.0534, 0.2682, 0.8243], ["Zr", 0.6253, 0.6296, 0.3538], ["Zr", 0.0651, 0.5603, 0.2752], ["O", 0.2408, 0.6104, 0.273], ["O", 0.8526, 0.8528, 0.6466], ["Zr", 0.6729, 0.0991, 0.8377], ["Zr", 0.9308, 0.9963, 0.9836], ["O", 0.6711, 0.4304, 0.0947], ["Zr", 0.8766, 0.0459, 0.6229], ["O", 0.8093, 0.1255, 0.4625], ["Zr", 0.5928, 0.6412, 0.855], ["O", 0.2179, 0.1566, 0.7843], ["O", 0.7954, 0.732, 0.4228], ["Zr", 0.6127, 0.1635, 0.5112], ["O", 0.2362, 0.9132, 0.9485], ["O", 0.047, 0.5476, 0.4681], ["Zr", 0.8295, 0.5137, 0.0704], ["O", 0.2946, 0.909, 0.7088], ["O", 0.5546, 0.7787, 0.4633], ["O", 0.0351, 0.9639, 0.1411], ["O", 0.2611, 0.1118, 0.5356], ["O", 0.2475, 0.6589, 0.9558], ["O", 0.324, 0.8452, 0.4553], ["Zr", 0.52, 0.3499, 0.8519], ["O", 0.9404, 0.3903, 0.7415], ["O", 0.9405, 0.385, 0.9971], ["O", 0.6597, 0.2505, 0.3362], ["Zr", 0.1741, 0.7871, 0.8194], ["Zr", 0.8854, 0.735, 0.8217], ["Sc", 0.6968, 0.7524, 0.5882], ["O", 0.4402, 0.5277, 0.9052], ["O", 0.7486, 0.037, 0.007], ["O", 0.8362, 0.9466, 0.2824], ["O", 0.1602, 0.1777, 0.1874], ["O", 0.0043, 0.8796, 0.8595], ["O", 0.8727, 0.172, 0.2143], ["Zr", 0.7893, 0.4496, 0.6668]]}, "structure_after_r2scan": {"lattice_angstrom": [[11.045, 0.131, 0.086], [0.131, 11.191, -0.301], [0.086, -0.301, 10.471]], "sites_fractional": [["O", 0.6059, 0.9063, 0.1783], ["Zr", 0.3086, 0.2598, 0.6529], ["Zr", 0.6981, 0.0649, 0.2263], ["Zr", 0.0001, 0.2824, 0.1557], ["O", 0.9513, 0.608, 0.139], ["O", 0.4863, 0.6971, 0.2608], ["O", 0.1042, 0.8104, 0.6274], ["Zr", 0.1917, 0.9531, 0.5329], ["Zr", 0.85, 0.7572, 0.2274], ["Zr", 0.376, 0.6532, 0.103], ["O", 0.2756, 0.6569, 0.7145], ["O", 0.3891, 0.4163, 0.7185], ["Zr", 0.35, 0.0438, 0.8472], ["Zr", 0.338, 0.4674, 0.3452], ["O", 0.0447, 0.1644, 0.9869], ["O", 0.0176, 0.1931, 0.6353], ["O", 0.0093, 0.7605, 0.3314], ["O", 0.4615, 0.2695, 0.5225], ["Zr", 0.2783, 0.2974, 0.0908], ["O", 0.5237, 0.713, 0.7106], ["Zr", 0.462, 0.8842, 0.3139], ["Sc", 0.2797, 0.171, 0.3609], ["O", 0.3791, 0.0411, 0.264], ["O", 0.7252, 0.6213, 0.2023], ["O", 0.9982, 0.2406, 0.3754], ["O", 0.3335, 0.835, 0.1655], ["O", 0.1323, 0.4117, 0.2117], ["Zr", 0.2497, 0.5229, 0.8326], ["O", 0.6919, 0.3291, 0.5565], ["Zr", 0.9629, 0.7442, 0.5228], ["O", 0.54, 0.9887, 0.8918], ["O", 0.8595, 0.6476, 0.6619], ["Zr", 0.3882, 0.7378, 0.5893], ["O", 0.38, 0.4734, 0.1529], ["O", 0.8873, 0.4282, 0.4981], ["O", 0.3183, 0.1164, 0.0233], ["O", 0.629, 0.1698, 0.0889], ["Zr", 0.2401, 0.9887, 0.1368], ["O", 0.8715, 0.0989, 0.8223], ["O", 0.4502, 0.1915, 0.772], ["O", 0.3805, 0.2903, 0.2633], ["O", 0.1963, 0.3757, 0.9424], ["Zr", 0.9836, 0.0439, 0.3217], ["O", 0.6627, 0.5723, 0.5418], ["O", 0.5419, 0.4554, 0.3441], ["O", 0.8193, 0.7869, 0.0355], ["Sc", 0.8131, 0.2986, 0.3898], ["O", 0.0019, 0.9701, 0.4996], ["O", 0.8471, 0.3842, 0.225], ["Sc", 0.5302, 0.4415, 0.5639], ["O", 0.2296, 0.3417, 0.466], ["O", 0.0593, 0.6374, 0.8337], ["Zr", 0.5557, 0.3264, 0.1767], ["O", 0.1669, 0.0128, 0.3477], ["O", 0.7058, 0.7757, 0.8223], ["O", 0.1604, 0.3814, 0.7056], ["O", 0.6789, 0.2837, 0.85], ["O", 0.7808, 0.5648, 0.891], ["O", 0.4482, 0.2923, 0.0167], ["Zr", 0.0461, 0.352, 0.5436], ["O", 0.5831, 0.0212, 0.393], ["O", 0.5281, 0.7285, 0.0084], ["O", 0.6114, 0.473, 0.7437], ["O", 0.6832, 0.0787, 0.6695], ["O", 0.4003, 0.5687, 0.4997], ["Zr", 0.6413, 0.8679, 0.9912], ["Zr", 0.0489, 0.2772, 0.8321], ["Zr", 0.6205, 0.6275, 0.3623], ["Zr", 0.0792, 0.585, 0.2788], ["O", 0.2517, 0.6198, 0.2768], ["O", 0.8376, 0.8734, 0.6279], ["Zr", 0.6809, 0.1162, 0.8713], ["Zr", 0.9471, 0.0137, 0.9922], ["O", 0.6356, 0.4353, 0.0547], ["Zr", 0.8722, 0.0526, 0.6265], ["O", 0.8101, 0.1218, 0.4575], ["Zr", 0.5899, 0.6259, 0.8564], ["O", 0.2154, 0.1579, 0.784], ["O", 0.7868, 0.7284, 0.4187], ["Zr", 0.6119, 0.1604, 0.5151], ["O", 0.2372, 0.9227, 0.9416], ["O", 0.0544, 0.5752, 0.4664], ["Zr", 0.8117, 0.4883, 0.0718], ["O", 0.3078, 0.9001, 0.7027], ["O", 0.5514, 0.7847, 0.479], ["O", 0.0511, 0.9627, 0.1401], ["O", 0.2882, 0.1043, 0.5398], ["O", 0.2444, 0.6711, 0.9678], ["O", 0.32, 0.8443, 0.4489], ["Zr", 0.5126, 0.3568, 0.8611], ["O", 0.9344, 0.3888, 0.7329], ["O", 0.9447, 0.3698, 0.995], ["O", 0.6508, 0.231, 0.3221], ["Zr", 0.172, 0.7907, 0.8218], ["Zr", 0.893, 0.7113, 0.8581], ["Sc", 0.6927, 0.761, 0.6105], ["O", 0.4316, 0.5348, 0.9183], ["O", 0.7632, 0.0071, 0.0091], ["O", 0.8373, 0.9384, 0.2706], ["O", 0.1692, 0.1835, 0.1972], ["O", 0.9974, 0.8697, 0.8725], ["O", 0.8821, 0.1406, 0.1838], ["Zr", 0.7916, 0.4688, 0.6645]]}, "run_times": ["r²SCAN and HSE06 on the channel's crystal in our DFT code (8 atoms): 52 s on 16 vCPUs (AMD EPYC).", "melt, quench and vibrations of the glass with PET-MAD, 6 runs (103 atoms): 1,187 to 2,094 s each on 4 vCPUs (AMD EPYC, Intel Xeon).", "r²SCAN relaxation of the glass in our DFT code, 6 runs (103 atoms): 127 to 1,680 s each on 16 vCPUs (AMD EPYC, Intel Xeon).", "levels of the glass in our DFT code, once with HSE06 and twice with dielectric-dependent PBE0, 6 runs (103 atoms): 206 to 635 s each on 16 vCPUs (AMD EPYC, Intel Xeon).", "melt and quench of the insulator on the channel with PET-MAD, 10 runs (262 atoms): 1,004 to 2,308 s each on 16 vCPUs (AMD EPYC).", "r²SCAN relaxation of the stack in our DFT code, 10 runs (262 atoms): 303 to 997 s each on 16 vCPUs (AMD EPYC, Intel Xeon)."]}